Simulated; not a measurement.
{"formula": "Ag4Hg3Sn2Se9", "space_group": "P1", "property": "orbital make-up of the electronic states", "method": {"name": "r²SCAN+rVV10, with Löwdin's projections of the states", "program": "our DFT code", "known_error": "In our tests on 61 crystals, our DFT code and VASP agreed within 0.05 eV on a centre and 1 point on a share nine times in ten, but another choice of orbitals often changes a share by 10 to 60% of itself, and typically moves a centre by 0.1 eV, or by 0.3 for an early metal's d and 0.7 for a metal's p."}, "notes": ["Our DFT code projects the states on free atoms' orbitals, made orthogonal by Löwdin's method, and our own script averages over energy, so counts and shares are approximate.", "A shell's centre is the mean energy of the middle 80% of its filled states, over all its element's atoms, and its marks are the means around their 10% and 90% points. Its count includes its share of the bonds, so a formally empty shell has one too.", "Energies are from the valence-band top, and states are counted down to −12 eV, or −17 for Hg 5d, Sn 5s, Sn 5p and Se 4p. A shell may have gaps between its marks, so its centre is a mean and needn't be a level. Weight in a distant band can pull a mark far out, and the centre too.", "The shares of the highest filled and the lowest empty state are means over any states that are degenerate with them. Those within 0.3 eV can differ, since a flatter band nearby can outweigh that state.", "The rest of the states lies in shells that aren't named, such as most elements' outer s, or in no orbital, as between the atoms. Most metals' empty p shells aren't projected on, so their neighbours' counts and shares take in part of that weight.", "These states are calculated without spin–orbit coupling, which would split Hg 5d, Se 4p and Sn 5p.", "The remaining notes are on the crystal's structure and ground state.", "r²SCAN+rVV10 puts Cu's and Ag's filled d levels too high, so such a compound's gap is typically 0.6 to 1.1 eV too narrow, and can close."], "caution": "The crystal's structure or ground state is in some doubt; see the notes after the results.", "structure": {"cell": {"a": 7.378, "b": 7.234, "c": 10.409, "alpha": 93.43, "beta": 89.21, "gamma": 119.06}, "sites": [["Ag", "1a", 0, 0, 0], ["Ag", "1a", 0.0659, 0.6698, 0.2767], ["Ag", "1a", 0.0318, 0.348, 0.6717], ["Ag", "1a", 0.3008, 0.6136, -0.1065], ["Hg", "1a", 0.3139, 0.4265, 0.3386], ["Hg", "1a", 0.8131, 0.8084, 0.5416], ["Hg", "1a", 0.6887, 0.0466, 0.2542], ["Sn", "1a", 0.3714, 1.0151, 0.6146], ["Sn", "1a", 0.6569, 0.3387, -0.0367], ["Se", "1a", -0.0422, 0.3379, 0.4113], ["Se", "1a", 0.0542, 0.0065, 0.729], ["Se", "1a", 0.4078, 0.6944, 0.658], ["Se", "1a", 0.3436, 1.0438, 0.3731], ["Se", "1a", 0.3401, 0.3562, 0.0456], ["Se", "1a", 0.6812, 0.366, 0.7123], ["Se", "1a", 0.6359, -0.0166, 0.0061], ["Se", "1a", 0.6955, 0.6849, 0.3146], ["Se", "1a", 1.0104, 0.649, 0.0267]], "relaxed_in": "r²SCAN+rVV10", "starting_structure": "a calculated one from the Materials Project"}, "values": {"filled_shells": {"Ag 4d": {"electrons_per_atom": 9.8, "centre_eV": -3.34, "lower_mark_eV": -4.3, "upper_mark_eV": -1.6}, "Hg 5d": {"electrons_per_atom": 9.9, "centre_eV": -6.78, "lower_mark_eV": -7.4, "upper_mark_eV": -5.8}, "Sn 5s": {"electrons_per_atom": 1.3, "centre_eV": -8.21, "lower_mark_eV": -13.7, "upper_mark_eV": -5.1}, "Sn 5p": {"electrons_per_atom": 2.0, "centre_eV": null, "lower_mark_eV": null, "upper_mark_eV": -1.9}, "Se 4p": {"electrons_per_atom": 4.7, "centre_eV": -2.68, "lower_mark_eV": -5.7, "upper_mark_eV": -0.6}}, "shares_within_0.3_eV_of_the_valence_band_top_percent": {"Se 4p": 74, "Ag 4d": 19, "Hg 5d": 2, "Sn 5p": 1, "the rest": 4}, "shares_within_0.3_eV_of_the_conduction_band_bottom_percent": {"Se 4p": 44, "Sn 5s": 14, "Ag 4d": 4, "Hg 5d": 2, "Sn 5p": 1, "the rest": 34}, "shares_of_the_highest_filled_state_percent": {"Se 4p": 75, "Ag 4d": 19, "Hg 5d": 2, "the rest": 3}, "shares_of_the_lowest_empty_state_percent": {"Se 4p": 41, "Sn 5s": 14, "Ag 4d": 4, "Hg 5d": 3, "Sn 5p": 1, "the rest": 38}}, "ground_state": {"method": "r²SCAN+rVV10", "program": "our DFT code", "energy_above_hull_meV_per_atom": 28, "magnetic_order": "none"}, "notes_on_the_results": {"notes": ["Part of Sn 5p lies far down, among the s bands, which pull its lower mark down to −13.1 eV, and can pull its centre too, which comes out at −5.29 eV, so neither is given as a value.", "The remaining notes are on the crystal's structure and ground state.", "The crystal's relaxation moved far from the starting structure."]}, "run_times": {"this_property": ["Our DFT code, r²SCAN+rVV10 single point with density of states (18 atoms, 75 k-points, 486-point k-mesh for the density of states): 3.8 min on 16 vCPUs (AMD EPYC)."]}}